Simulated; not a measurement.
{"formula": "C13H19ClO3", "space_group": "P2_1", "property": "relaxed structure and formation energy", "method": {"name": "r²SCAN+rVV10", "program": "dft", "known_error": "On molecular and organic crystals with hydrogen in our tests, none with a Hubbard U, it put 14 formation energies 0.1 eV per atom below their measured enthalpies, and made volumes 5% too small, on average. Its competing phases and elements may have used any of our builds. Put on one zero, their energies agreed within 0.13 meV per atom in nine of ten, but about one magnetic run in fifty ended in another state."}, "notes": ["A learned potential took the relaxation's first steps, and DFT finished it. No distortion of lower symmetry was looked for, except any that an order of spins or orbitals brings, so the crystal may be unstable against one.", "The hull is built from a list of measured and predicted phases of these elements, in the same method. Most of those were relaxed by a learned potential and then loosely by DFT, which in a few left the potential's cell as it was.", "The formation energy leaves out zero-point energy, which matters with so much hydrogen.", "The cohesive energy is relative to free atoms, and not to free molecules.", "An organic compound can lie far above the hull and still keep, since its bonds change only over high barriers.", "The groups are judged by their atoms' distances, and leave out bonds to metals.", "A label such as C1 counts that element's sites, in the structure's order.", "The formation energy is relative to graphite, H₂ molecules, O₂ molecules and Cl₂ molecules.", "Our list of phases has no other structure of this formula, so none was compared.", "In a crystal of molecules, the gap in r²SCAN+rVV10 was typically 35 to 45% narrower than by G₀W₀ in our tests."], "structure": {"cell": {"a": 7.18, "b": 6.843, "c": 12.274, "beta": 92.24}, "sites": [["C", "2a", -0.0041, 0, 0.1567], ["C", "2a", 0.0082, 0.7861, 0.1972], ["C", "2a", 0.1813, 0.7899, 0.5187], ["C", "2a", 0.1863, 0.9646, 0.5949], ["C", "2a", 0.1981, 0.0806, 0.1727], ["C", "2a", 0.2129, 0.7662, 0.237], ["C", "2a", 0.2216, 0.1008, 0.295], ["C", "2a", 0.2355, 0.8882, 0.3416], ["C", "2a", 0.2369, 0.2641, 0.1096], ["C", "2a", 0.2945, 0.8157, 0.037], ["C", "2a", 0.3167, 0.8934, 0.1532], ["C", "2a", 0.3703, 0.7232, 0.4829], ["C", "2a", 0.4753, 0.4233, 0.8217], ["H", "2a", 0.0261, 0.182, 0.8679], ["H", "2a", 0.0451, 0.5095, 0.9298], ["H", "2a", 0.0867, 0.258, 0.7378], ["H", "2a", 0.0459, 0.0104, 0.6129], ["H", "2a", 0.1033, 0.5878, 0.7994], ["H", "2a", 0.0978, 0.6718, 0.5514], ["H", "2a", 0.1352, 0.3771, 0.1279], ["H", "2a", 0.1503, 0.7968, 0.0082], ["H", "2a", 0.2282, 0.2365, 0.0218], ["H", "2a", 0.2632, 0.0863, 0.5612], ["H", "2a", 0.2639, 0.617, 0.2482], ["H", "2a", 0.3638, 0.6739, 0.0321], ["H", "2a", 0.3613, 0.914, 0.9802], ["H", "2a", 0.3627, 0.5748, 0.4494], ["H", "2a", 0.3753, 0.3221, 0.1309], ["H", "2a", 0.4031, 0.2828, 0.8208], ["H", "2a", 0.4164, 0.5137, 0.8851], ["H", "2a", 0.4821, 0.7332, 0.545], ["H", "2a", 0.4437, 0.494, 0.7437], ["O", "2a", 0.0935, 0.853, 0.4173], ["O", "2a", 0.2232, 0.2477, 0.3495], ["O", "2a", 0.4067, 0.8621, 0.3991], ["Cl", "2a", 0.3009, 0.8999, 0.7232]], "relaxed_in": "r²SCAN+rVV10", "before_relaxation": {"source": "a measured one from the Crystallography Open Database", "space_group": "P2_1", "cell": {"a": 7.473, "b": 7.034, "c": 12.356, "beta": 92.9}, "sites": [["C", "2a", 0.0076, 0, 0.157], ["C", "2a", 0.0193, 0.7915, 0.1966], ["C", "2a", 0.1818, 0.7982, 0.5192], ["C", "2a", 0.1862, 0.9669, 0.5945], ["C", "2a", 0.2018, 0.0779, 0.1746], ["C", "2a", 0.2164, 0.7723, 0.2385], ["C", "2a", 0.226, 0.097, 0.297], ["C", "2a", 0.2365, 0.8906, 0.3426], ["C", "2a", 0.2409, 0.2579, 0.113], ["C", "2a", 0.2968, 0.8195, 0.0394], ["C", "2a", 0.3164, 0.896, 0.1562], ["C", "2a", 0.3638, 0.7314, 0.4863], ["C", "2a", 0.4829, 0.4262, 0.8166], ["H", "2a", 0.0088, 0.2027, 0.863], ["H", "2a", 0.0323, 0.5059, 0.9197], ["H", "2a", 0.0626, 0.2685, 0.7453], ["H", "2a", 0.064, 0.0135, 0.6026], ["H", "2a", 0.0759, 0.573, 0.8006], ["H", "2a", 0.1142, 0.6918, 0.5502], ["H", "2a", 0.1547, 0.3551, 0.1301], ["H", "2a", 0.1707, 0.8096, 0.0174], ["H", "2a", 0.232, 0.2322, 0.0358], ["H", "2a", 0.2561, 0.0695, 0.5636], ["H", "2a", 0.2601, 0.6398, 0.2457], ["H", "2a", 0.352, 0.6951, 0.0362], ["H", "2a", 0.355, 0.9059, 0.9911], ["H", "2a", 0.3588, 0.6005, 0.459], ["H", "2a", 0.3609, 0.3017, 0.1336], ["H", "2a", 0.4226, 0.3041, 0.8132], ["H", "2a", 0.4324, 0.5039, 0.8723], ["H", "2a", 0.4534, 0.7395, 0.5468], ["H", "2a", 0.4668, 0.4896, 0.7471], ["O", "2a", 0.0988, 0.8575, 0.4167], ["O", "2a", 0.2309, 0.2396, 0.3511], ["O", "2a", 0.4017, 0.8632, 0.4021], ["Cl", "2a", 0.2843, 0.9021, 0.7246]]}}, "values": {"formation_energy_eV_per_atom": -0.252, "energy_above_hull_meV_per_atom": 172, "cohesive_energy_eV_per_atom": 4.54, "band_gap_eV": 3.57, "gap_is_direct": false, "least_direct_gap_eV": 3.62, "density_g_per_cm3": 1.43, "volume_Å3_per_atom": 8.37, "magnetic_order": "none", "covalent_groups_of_non_metals_per_formula_unit": {"C13H19ClO3": 1}, "dimensions_of_bonding": 0, "is_polar": true, "nearest_neighbours_Å": {"C–H": 1.09, "C–O": 1.21, "C–C": 1.51, "C–Cl": 1.8}, "neighbours": {"C1 and C2": "2 H at 1.09 Å (107° apart) and 2 C at 1.54 to 1.56 Å (C–C–C 103 to 105°)", "C3": "1 H at 1.09 Å, 1 O at 1.44 Å and 2 C at 1.51 and 1.52 Å", "C4": "2 H at 1.09 Å (110° apart), 1 C at 1.52 Å and 1 Cl at 1.80 Å (C–C–Cl 110°)", "C5 and C11": "4 C at 1.51 to 1.56 Å", "C6": "1 H at 1.09 Å and 3 C (2 at 1.54 and 1 at 1.56 Å)", "C7": "1 O at 1.21 Å and 2 C at 1.51 and 1.56 Å", "C8": "2 O at 1.40 and 1.43 Å and 2 C at 1.54 and 1.56 Å", "C9, C10 and C13": "3 H at 1.09 Å and 1 C at 1.51 to 1.53 Å", "C12": "2 H at 1.09 and 1.10 Å (110° apart), 1 O at 1.43 Å and 1 C at 1.51 Å (O–C–C 101°)", "H1, H2, H3, H4, H5, H6, H7, H8, H9, H10, H11, H12, H13, H14, H15, H16, H17, H18 and H19": "1 C at 1.09 to 1.10 Å", "O1 and O3": "2 C at 1.40 to 1.44 Å (105 to 108° apart)", "O2": "1 C at 1.21 Å", "Cl": "1 C at 1.80 Å"}, "lowest_mixture_of_other_formulas": [{"formula": "CH4", "space_group": "I-43m", "share_of_atoms": 0.417, "formation_energy_eV_per_atom": -0.258, "structure_is_from": "the Materials Project"}, {"formula": "(H3O)Cl·2H2O", "space_group": "Cc", "share_of_atoms": 0.306, "formation_energy_eV_per_atom": -1.036, "structure_is_from": "the Materials Project"}, {"formula": "C", "share_of_atoms": 0.278}], "energy_above_that_mixture_meV_per_atom": 172}, "measured": ["Measured at 240 K: a = 7.473 Å, b = 7.034 Å, c = 12.356 Å and β = 92.90° (Clegg et al., Acta Crystallographica C, 1995; COD 2003916). The relaxed volume is 7.1% smaller. In the measured cell, the relaxed fractional coordinates put every atom but H within 0.13 Å of its measured place, and every H within 0.24 Å. A measured place of H is often rough, above all where it was found with X-rays, which hardly see H and put it too near the atom that it is bonded to."], "notes_on_the_results": {"notes": ["Its volume ends 7% smaller than in the measured structure from which it began. The calculation leaves out thermal and zero-point expansion.", "The strongest bonds, judged by their lengths, form separate C₁₃H₁₉O₃Cl groups, and the shortest contact between those is H–H at 2.16 Å. Between atoms other than H it is C–O at 3.25 Å.", "No moments survive from a start with parallel spins.", "The band gap is indirect, from the zone-boundary point k = (0, 0.5, 0.5) to the zone-boundary point k = (0.5, 0, −0.5). The least direct gap lies at a point near k = (0.5, 0.43, −0.39). Here k is in the reciprocal axes of the conventional cell."]}, "run_times": {"relaxation_and_ground_state": ["The learned potential PET-MAD, first guess at the structure, which DFT may not use (72 atoms): 40 s on 4 vCPUs (Intel Xeon).", "r²SCAN+rVV10 single point (72 atoms, 18 k-points, spin-polarised): 24 s on 16 vCPUs (Intel Xeon).", "r²SCAN+rVV10 relaxation, 2 runs (72 atoms): 26 s (64 k-points, 2 steps) and 35 s (18 k-points, 12 steps) on 16 vCPUs (AMD EPYC).", "r²SCAN+rVV10 single point with band energies, 3 runs (72 atoms, 18 k-points): from 24 s (bands at 20 k-points) to 44 s (bands at 66 k-points) on 16 vCPUs, summing to 94 s.", "Together these used 50 vCPU-minutes."]}}